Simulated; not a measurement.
{"formula": "FrYMnSe3", "space_group": "Cmcm", "property": "magnetic ordering temperature, exchange couplings and magnons", "method": {"name": "r²SCAN linear response, with a classical Monte Carlo", "program": "The DFT code and UppASD 6.0.2", "known_error": "On insulators it came within a fifth of the measured ordering temperature for 10 of 16 in our first test, but within a quarter for only 3 of 11 in a second, where it gave 0.5 to 5 times the measured one."}, "notes": ["The spins are turned slightly, with all the electrons free to relax, and the energy is mapped on E = −Σ J e·e over pairs of unit vectors, so a positive J favours parallel spins.", "The response is on a k-mesh of 36 points, with 252 empty bands and a smearing of 0.05 eV.", "The Curie–Weiss temperature is much rougher than an ordering temperature, and can have the wrong sign where couplings compete.", "A coupling's neighbours are the number of such pairs that an atom of its first site has, on average.", "With the same couplings, quantum spins S would have mean-field and Curie–Weiss temperatures (S + 1)/S times as large as these classical ones.", "For Cr, Mn, Fe and Ni, r²SCAN's couplings are about 1.1 to 1.7 times too strong (judging by Alaei et al., arXiv:2504.15764). Classical spins order too low, which partly hides that in the temperature.", "The values leave out spin–orbit coupling.", "The remaining notes are on the crystal's structure and ground state.", "Nearly all the compounds of Fr from which the hull is built are copies of like elements' compounds, so a missing competing phase is likelier than usual.", "Without a U, the gap in r²SCAN+rVV10 of a compound with moments on an open d shell can be several times too narrow.", "r²SCAN+rVV10 can choose the wrong magnetic order, or give one to a crystal that really has none."], "caution": "Some of these results are doubtful; see the notes after them.", "values": {"neel_temperature_K": 96, "mean_field_temperature_K": 216, "curie_weiss_temperature_K": -270, "model_keeps_the_order": true, "magnon_bandwidth_meV": 26, "fastest_magnon_speed_km_per_s": 16, "mean_spins_with_what_they_induce_μB": {"Mn": 4.9}, "chief_couplings": [{"pair": "Mn–Mn", "distance_Å": 4.18, "neighbours": 2, "spins": "opposed", "J_meV": -19.4}, {"pair": "Mn–Mn", "distance_Å": 5.67, "neighbours": 2, "spins": "parallel", "J_meV": -3.6}, {"pair": "Mn–Mn", "distance_Å": 7.04, "neighbours": 4, "spins": "opposed", "J_meV": -6.0}, {"pair": "Mn–Mn", "distance_Å": 8.95, "neighbours": 4, "spins": "half opposed", "J_meV": -0.1}]}, "structure": {"cell": {"a": 4.178, "b": 16.089, "c": 11.035}, "sites": [["Fr", "4c", 0, 0.2606, 0.25], ["Y", "4a", 0, 0, 0], ["Mn", "4c", 0, 0.5407, 0.25], ["Se", "4c", 0, 0.9492, 0.25], ["Se", "8f", 0, 0.3828, 0.5545]], "relaxed_in": "r²SCAN+rVV10", "starting_structure": "a guess, made by putting other elements into another crystal's structure, with its cell estimated from like compounds, by learned potentials and a fit to DFT's volumes"}, "ground_state": {"method": "r²SCAN+rVV10", "program": "dft", "energy_above_hull_meV_per_atom": 0, "magnetic_order": "antiferromagnetic"}, "notes_on_the_results": {"notes": ["In this calculation it is an insulator.", "All of one atom's couplings add up to: Mn +55.8 meV. In such a sum each counts as positive where it favours this order. The model fades them out between 7 and 14 Å, and each sum is of the faded ones, though the chief couplings are given whole. In the model, parallel spins lie 63 meV per spin above this order, with the structure held.", "In the model this order is stable against every small turn, so no spiral, canting or other order lies lower.", "In one direction its order has next to no stiffness, since its layers or chains are hardly coupled or since couplings cancel, and a lone layer or chain of such spins never quite orders. So the Monte Carlo's figure is only an estimate: the temperature at which the order spreads across the finite sample that was simulated, or across one of its layers. Whether and where the real crystal orders would depend on its anisotropy and on quantum fluctuations, which are left out.", "The magnons are from linear spin-wave theory without anisotropy. The long waves' speed in the slowest direction couldn't be settled."]}, "run_times": {"this_property": ["r²SCAN single point (24 atoms, 24 k-points, spin-polarised, light settings): 48 s on 16 vCPUs (Intel Xeon).", "r²SCAN single point with exchange couplings (24 atoms, 36 k-points, spin-polarised): 10 min on 32 vCPUs (Intel Xeon).", "UppASD, classical Heisenberg Monte Carlo temperature scan with the model's ground state and spin waves (4 spins and 140 couplings per cell, supercells of some thousands of spins): 25 s on 16 vCPUs (Intel Xeon).", "Together these used 5.8 vCPU-hours."]}}